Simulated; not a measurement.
{"formula": "MnPd5Sb", "space_group": "P4/mmm", "property": "magnetic moments under pressure", "method": {"name": "r²SCAN, from cells of slightly less and more volume with the shape and atoms relaxed, at 0 K", "program": "dft", "known_error": "In our tests of r²SCAN on three strongly magnetic metals, the net moment's fall with pressure was within 12% of the measured one in two of them, but three times too small in YFe₂, and in 29 crystals whose d ln m/d ln V was 1 or more, another meta-GGA found no magnetic order in half, and typically differed by a factor of two in the rest."}, "notes": ["The values leave out spin–orbit coupling.", "The remaining notes are on the crystal's structure and ground state.", "r²SCAN can give a metal moments that are too large, or that the real one lacks, and can choose the wrong order."], "structure": {"cell": {"a": 3.999, "c": 7.294}, "sites": [["Mn", "1a", 0, 0, 0], ["Pd", "1c", 0.5, 0.5, 0], ["Pd", "4i", 0, 0.5, 0.2625], ["Sb", "1d", 0.5, 0.5, 0.5]], "relaxed_in": "r²SCAN", "starting_structure": "a calculated one from the Open Quantum Materials Database"}, "values": {"log_moment_slope_with_log_volume": 0.19, "hydrostatic_bulk_modulus_GPa": 148}, "ground_state": {"method": "r²SCAN", "program": "dft", "energy_above_hull_meV_per_atom": 8, "magnetic_order": "ferromagnetic"}, "notes_on_the_results": {"notes": ["With 2% less and more volume (steps of 0.02 in ln V), and the shape and atoms relaxed, in the same magnetic order, the pressure changes by +3.11 and −2.80 GPa, which is a bulk modulus of 148 GPa. Each 1% of volume changes a by 0.36% and c by 0.27%.", "The integral of the spin density's size, which is 0.71 μB per atom, changes by −0.38% when squeezed and by +0.36% when stretched, so d ln m/d ln V is 0.19. The net moment changes by −0.022 and +0.021 μB per formula unit."]}, "run_times": {"this_property": ["r²SCAN relaxation in a fixed cell, 7 runs (7 atoms, 810 k-points, spin-polarised): from 12 s (1 step) to 18 s (3 steps) on 16 vCPUs, summing to 1.7 min."]}}